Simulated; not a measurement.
{"formula": "BaHfSi3O9", "space_group": "P-6c2", "property": "vacancy", "of": {"defect": "Ba vacancy", "charge": 0}, "method": {"name": "r²SCAN supercell, relaxed in a fixed cell", "program": "dft", "known_error": "In 25 pure metals the vacancy's energy was 0.3 eV from the measured one on average and up to 1.1 eV off, and five vacancies other than O's in compounds with a gap were 0.2 to 1.1 eV too low; no alloy or metallic compound was checked, and of magnetic compounds only two oxides, whose O vacancies were 0.3 and 0.9 eV too high."}, "notes": ["It is in a supercell of 84 atoms that repeats every 10.0 Å.", "In the compound the chemical potential of Ba is at most its element's, and wherever it is lower, the vacancy costs less by as much.", "Only the neutral defect was calculated, though in a crystal with a gap a charged one may cost less.", "The values leave out spin–orbit coupling.", "The remaining notes are on the crystal's structure and ground state.", "The gap in r²SCAN is typically 20 to 30% too narrow, by our tests."], "caution": "Some of these results are doubtful; see the notes after them.", "structure": {"cell": {"a": 6.772, "c": 10.021}, "sites": [["Ba", "2a", 0, 0, 0], ["Hf", "2c", "1/3", "2/3", 0], ["Si", "6k", 0.4443, 0.0529, 0.25], ["O", "6k", 0.4202, 0.2827, 0.25], ["O", "12l", 0.0869, 0.4081, 0.1165]], "relaxed_in": "r²SCAN", "starting_structure": "a calculated one from the Materials Project"}, "values": {"formation_energy_with_its_atom_put_in_its_element_eV": 11.53, "the_same_with_no_atom_moved_eV": 12.31, "element_as": "bcc Ba (space group Im-3m)", "change_of_net_moment_muB": null}, "ground_state": {"method": "r²SCAN", "program": "dft", "energy_above_hull_meV_per_atom": 0, "magnetic_order": "none"}, "notes_on_the_results": {"notes": ["Relaxing moves the nearest atoms: 6 O by 0.14 Å outwards.", "It has no moment. A state with 1.7 μB lies 0.01 eV lower in this cell. It was set aside, since it lies higher once each has its estimated correction for band filling. That estimate is rough for such a vacancy, so its moment is unsure. The crystal's gap in r²SCAN is 5.34 eV, and the vacancy leaves 2.0 holes in the valence band or near it. Electrons or holes crowd the band of so small a cell, and an estimate of that, 0.19 eV, has been taken off the energy. Even so, the vacancy's energy can lie 0.5 eV from a lone one's.", "Many real oxides, nitrides and halides trap a hole on one or two anions beside a cation's vacancy, and a functional without exact exchange tends to spread it. So such a vacancy's empty levels may lie much deeper in the gap, and nothing here shows that it is a shallow acceptor.", "A learned potential (PET-OMat) gave DFT its first guess, and found no other low minimum by pushing the atoms around this vacancy. Four further starting structures for DFT had a new bond between two of the vacancy's anions. Those gave no clearly lower form."]}, "run_times": {"this_property": ["The learned potential PET-OMat, relaxations of a supercell with a vacancy (83 atoms, 1 defect position): 97 s on 16 vCPUs (AMD EPYC).", "r²SCAN relaxation in a fixed cell, 11 runs (2×2×2 k-mesh): from 19 s (83 atoms, 5 steps) to 87 s (83 atoms, 13 steps) on 16 vCPUs (AMD EPYC), summing to 8.8 min.", "r²SCAN single point, 12 runs (83 atoms): from 12 s (2×2×2 k-mesh) to 64 s (2×2×2 k-mesh, spin-polarised) on 16 vCPUs, summing to 8.1 min.", "r²SCAN single point, 2 runs (28 atoms): 17 s (24 k-points) and 28 s (81 k-points) on 4 vCPUs (AMD EPYC).", "Together these used 5.0 vCPU-hours.", "Its runs, timed or not, include those on the perfect crystal, but not any shared ones behind its element's energy."]}}